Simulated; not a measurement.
{"formula": "CsZr2(PO4)3", "space_group": "R-3c", "property": "dielectric response", "method": {"name": "r²SCAN perturbation theory, at 0 K", "program": "dft", "known_error": "In our tests against measurements, in r²SCAN, electronic permittivities under 5, in transition metals' compounds, were typically 10% off (4 crystals), and static ones under 20 were 4% off (85, mostly measured at room temperature)."}, "notes": ["The indices and the reflectance, at normal incidence, hold well below the gap and above the vibrations, and the polarisability is by Clausius and Mossotti's relation. A single permittivity is a mean over directions, and the single index and the reflectance follow from the mean electronic permittivity. The principal indices are listed lowest first, and the birefringence is their spread.", "Tensors have x along a and y in the plane of a and b, and a Born tensor is that of the atom at its site's listed position, with a row for each direction of the field. An element's sites are numbered in the structure's order.", "The listed frequencies are harmonic, at Γ and transverse, with each degenerate set given once. Stability away from Γ wasn't calculated.", "The remaining notes are on the crystal's structure and ground state.", "The gap in r²SCAN is typically 20 to 30% too narrow, by our tests."], "values": {"static_permittivity": 9.44, "electronic_permittivity": 2.98, "ionic_permittivity": 6.46, "refractive_index": 1.73, "principal_refractive_indices": [1.712, 1.712, 1.756], "birefringence": 0.044, "reflectance_below_the_gap": 0.071, "electronic_polarisability_Å3_per_formula_unit": 25.6, "static_permittivity_tensor": [[9.18, 0, 0], [0, 9.18, 0], [0, 0, 9.95]], "electronic_permittivity_tensor": [[2.93, 0, 0], [0, 2.93, 0], [0, 0, 3.08]], "born_charges_e": [{"site": "Cs", "mean": 1.37, "tensor": [[1.25, -0.01, 0], [0.01, 1.25, 0], [0, 0, 1.61]]}, {"site": "Zr", "mean": 5.63, "tensor": [[5.38, -0.28, 0], [0.28, 5.38, 0], [0, 0, 6.14]]}, {"site": "P", "mean": 4.39, "tensor": [[4.62, 0, 0], [0, 4.14, -0.73], [0, -0.53, 4.41]]}, {"site": "O1", "mean": -2.23, "tensor": [[-1.42, 0.8, 0.51], [0.89, -3.24, -1.19], [0.54, -1.14, -2.04]]}, {"site": "O2", "mean": -2.07, "tensor": [[-1.51, 0.58, 0.69], [0.52, -2.22, -1.12], [0.62, -1.06, -2.48]]}], "infrared_active_frequencies_cm-1": [45, 55, 113, 129, 140, 154, 157, 204, 208, 239, 240, 287, 305, 308, 377, 420, 552, 557, 560, 622, 629, 991, 997, 1019, 1034, 1043, 1178], "permittivity_that_each_adds": [0.0, 0.61, 0.05, 0.0, 0.01, 0.15, 0.12, 0.0, 0.73, 0.18, 0.5, 0.09, 1.59, 1.27, 0.06, 0.08, 0.01, 0.01, 0.0, 0.01, 0.03, 0.61, 0.04, 0.29, 0.0, 0.0, 0.01], "other_optical_frequencies_cm-1": [67, 96, 104, 132, 133, 134, 162, 167, 168, 172, 175, 194, 237, 261, 268, 285, 285, 293, 308, 363, 394, 417, 424, 434, 442, 452, 549, 566, 568, 580, 581, 626, 641, 999, 1005, 1007, 1016, 1024, 1045, 1046, 1070, 1188, 1217], "highest_polar_longitudinal_frequency_cm-1": 1205}, "structure": {"cell": {"a": 8.619, "c": 25.093}, "sites": [["Cs", "6b", 0, 0, 0], ["Zr", "12c", 0, 0, 0.1531], ["P", "18e", 0.2823, 0, 0.25], ["O", "36f", 0.0262, 0.2051, 0.8965], ["O", "36f", 0.0674, 0.2177, 0.2032]], "relaxed_in": "r²SCAN", "starting_structure": "a measured one from the Crystallography Open Database"}, "ground_state": {"method": "r²SCAN", "program": "dft", "energy_above_hull_meV_per_atom": 0, "magnetic_order": "none"}, "notes_on_the_results": {"notes": ["Of the 6.46 that the ions add to the mean permittivity, 1.59 comes from the vibration at 305 cm⁻¹ (kinetic energy 67% O and 29% Zr), 1.27 from that at 308 cm⁻¹ (72% O and 27% Zr) and 0.73 from that at 208 cm⁻¹ (70% O and 23% Zr). The lowest vibration that adds 0.1 or more is at 55 cm⁻¹ (78% Cs), and adds 0.61. The polar vibrations' mean frequency, weighted by what each adds and taken over inverse squares, is 151 cm⁻¹.", "The lowest optical vibration's kinetic energy is 97% Cs, and the highest one's 64% O and 36% P.", "The structure's symmetry forbids piezoelectricity."]}, "run_times": {"this_property": ["r²SCAN DFPT Γ-point phonons, permittivity and Born charges with their ground state (36 atoms, 25 k-points, further k-points of its own for the field's response): 2.2 min on 16 vCPUs (AMD EPYC)."]}}